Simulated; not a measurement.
{"formula": "RbCu2VS4", "space_group": "Ama2", "property": "the gap in a hybrid that is tuned to an exact condition in this crystal", "method": {"name": "an optimally tuned hybrid, starting from the crystal as relaxed in r²SCAN", "program": "Our DFT code; Quantum ESPRESSO 7.5 and the patched development version 8.0dev_s227 for the tuning; Wannier90 4.0.3", "run_in": "an optimally tuned hybrid with spin–orbit coupling", "in_general": "It is a PBE-based variant of Wing et al.'s hybrid (arXiv:2012.03278). Exact exchange has a share 1/ε∞ at long range. At short range it is tuned until removing an electron from a valence Wannier function costs its level's depth. Elements beyond Ni bring spin–orbit coupling. On 16 simple solids' measured cells, ours missed measured gaps by 0.13 eV on average, 0.4 at worst, allowing for omitted zero-point motion. Quantum ESPRESSO gives the energies, Wannier90 the function, pydefect the images' term and our DFT code the bands. Our own scripts find the share and the function's level and spread, and take spin–orbit coupling and off-mesh edges from a simpler hybrid.", "caveats": ["With r²SCAN's permittivity in place of a hybrid's, this version's gaps lay 0.1 eV under the published method's on average in 16 solids, and 0.3 eV under at most."]}, "notes": ["The crystal as relaxed in r²SCAN was calculated, with no atom moved, in a hybrid based on PBE whose share of exact exchange changes smoothly with the distance between electrons, from one value to another, and is half-way at 1.3 Å. That distance, set by a range parameter of 0.2 per bohr, is held fixed. Quantum ESPRESSO and Wannier90 tuned the share, and our DFT code gave the bands."], "caution": "Some of these results are doubtful; see the notes after them.", "values": {"band_gap_by_the_optimally_tuned_hybrid_in_eV": 2.52, "excess_of_the_least_direct_gap_over_the_band_gap_by_the_optimally_tuned_hybrid_in_eV": 0.09, "tuned_share_of_exact_exchange_at_short_range_in_%": 22.8, "spread_of_the_Wannier_function_that_it's_tuned_on_in_Å²": 2.23}, "structure": {"cell": {"a": 7.404, "b": 18.397, "c": 5.391}, "sites": [["Rb", "4b", 0.25, 0.1826, 0], ["Cu", "4a", 0, 0, 0.2629], ["Cu", "4b", 0.25, 0.396, 0.2464], ["V", "4b", 0.25, 0.3934, 0.7468], ["S", "4b", 0.25, 0.2991, 0.5096], ["S", "4b", 0.25, 0.4927, 0.5137], ["S", "8c", 0.0095, 0.3942, 0.9814]], "relaxed_in": "r²SCAN", "starting_structure": "a measured one from the Crystallography Open Database"}, "notes_on_the_results": {"notes": ["At long range the share is 18.5%, the inverse of the electronic permittivity, which by perturbation theory in r²SCAN is 5.40, the mean of the principal values 4.73, 5.18 and 6.30.", "The share at short range was tuned on a Wannier function of the topmost isolated valence bands (22 per formula unit). Of the functions nearest to S, which make up 65% of the levels near the valence top, it had the highest mean level in a first trial. Its centre is at S, and its spread is 2.23 Å². The functions nearest to Cu make up 35%, and tuning on one of them could move the gap by a few tenths of an eV or more.", "In exact theory, taking an electron out of the highest filled level costs just that level's depth. A solid's bands are too spread out to show whether a hybrid obeys this, so it is asked of the function. In a cell of 64 atoms, with 0.34 eV added for the hole's periodic images, taking the electron out cost within 0.01 eV of the depth at a share of 23%, and 0.08 eV less than the depth at a share of 27%. A straight line through those gives the tuned share, 22.8%. An error of a tenth in the images' term would move that by 1.8 points.", "Band gap in the tuned hybrid, with spin–orbit coupling: 2.52 eV, indirect, from the zone-boundary point k = (0, 0.5, 0.5) to a point near k = (0.25, 0, 0). The least direct gap is 2.62 eV, at the zone-boundary point k = (0, 0.5, 0.5). Without the coupling the band gap is 2.53 eV. The change that the coupling makes was found on a coarser k-mesh. Here k is in the reciprocal axes of the conventional cell."]}, "run_times": {"this_calculation": ["Our DFT code, r²SCAN DFPT permittivity and Born charges with their ground state (16 atoms, 72 k-points, further k-points of its own for the field's response): 27 s on 16 vCPUs (AMD EPYC).", "pydefect, image-charge correction: 2 s on 4 vCPUs (AMD EPYC).", "Our DFT code, PBE-based global hybrid single point with band energies, 2 runs (16 atoms): 3.4 min (15 k-points, bands at 6 k-points) and 3.5 min (48 k-points, bands at 1 k-point) on 16 vCPUs (Intel Xeon).", "Our DFT code, range-separated hybrid single point, 2 runs (16 atoms): 66 s (15 k-points) and 5.3 min (48 k-points) on 16 vCPUs (Intel Xeon).", "Our DFT code, r²SCAN+SOC single point with band energies (16 atoms, 24 k-points, with a search for the band edges over many further k-points): 32 s on 16 vCPUs (Intel Xeon).", "Our DFT code, PBE-based global hybrid+SOC single point with band energies, 2 runs (16 atoms, 15 k-points): 4.7 min (bands at 1 k-point) and 5.5 min (bands at 2 k-points) on 32 vCPUs (Intel Xeon)."]}}